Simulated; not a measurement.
{"formula": "CePdCd", "space_group": "P-62m", "property": "magnetic moments under pressure", "method": {"name": "r²SCAN, from cells of slightly less and more volume with the shape and atoms relaxed, at 0 K", "program": "dft", "known_error": "In our tests of r²SCAN on three strongly magnetic metals, the net moment's fall with pressure was within 12% of the measured one in two of them, but three times too small in YFe₂, and in 29 crystals whose d ln m/d ln V was 1 or more, another meta-GGA found no magnetic order in half, and typically differed by a factor of two in the rest."}, "notes": ["The remaining notes are on the crystal's structure and ground state.", "r²SCAN leaves the 4f electron of trivalent Ce at the Fermi level, which can make an insulator a metal. A partly filled 4f shell has several states in r²SCAN, and a calculation can end in one that is up to 0.1 eV per atom above the lowest.", "r²SCAN can give a metal moments that are too large, or that the real one lacks, and can choose the wrong order."], "caution": "Some of these results are doubtful; see the notes after them.", "values": {"log_moment_slope_with_log_volume": 0.74, "hydrostatic_bulk_modulus_GPa": 74.6}, "structure": {"cell": {"a": 7.72, "c": 4.055}, "sites": [["Ce", "3f", 0.4099, 0, 0], ["Pd", "1a", 0, 0, 0], ["Pd", "2d", "1/3", "2/3", 0.5], ["Cd", "3g", 0.7522, 0, 0.5]], "relaxed_in": "r²SCAN", "starting_structure": "a calculated one from the Materials Project"}, "ground_state": {"method": "r²SCAN", "program": "dft", "energy_above_hull_meV_per_atom": 0, "magnetic_order": "ferromagnetic", "kind_of_order_is_decided_in_this_method": false}, "notes_on_the_results": {"notes": ["With 2% less and more volume (steps of 0.02 in ln V), and the shape and atoms relaxed, in the same magnetic order, the pressure changes by +1.56 and −1.43 GPa, which is a bulk modulus of 74.6 GPa. Each 1% of volume changes a by 0.32% and c by 0.36%.", "The integral of the spin density's size, which is 0.41 μB per atom, changes by −1.50% when squeezed and by +1.45% when stretched, so d ln m/d ln V is 0.74. The net moment changes by −0.017 and +0.017 μB per formula unit.", "Its elastic constants didn't settle whether the structure is mechanically stable, and these results are for it with its symmetry kept.", "The remaining notes are on the crystal's structure and ground state.", "The magnetic order is undecided, since the lowest states are too close to rank with confidence."]}, "run_times": {"this_property": ["r²SCAN relaxation in a fixed cell, with its SCF unconverged, 6 runs (18 atoms, 224 k-points, spin-polarised): 18 to 52 min each on 16 vCPUs, summing to 2.8 h.", "r²SCAN relaxation in a fixed cell, 6 runs (18 atoms, 224 k-points, spin-polarised): from 35 min (4 steps) to 2.3 h (6 steps) on 32 vCPUs, summing to 7.7 h.", "r²SCAN relaxation in a fixed cell (18 atoms, 224 k-points, spin-polarised, 3 steps): 36 min on 16 vCPUs (AMD EPYC).", "Together these used 300 vCPU-hours."]}}